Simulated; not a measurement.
{"material": "amorphous Tb₀.₈Sr₀.₂O₁.₄ on 4H-SiC", "family": "amorphous insulators on GaN and silicon carbide", "design": {"channel": "4H-SiC", "host": "Tb", "guest": "Sr", "share": 0.2, "nitrogen": 0}, "what": "one periodic stack of amorphous Tb₀.₈Sr₀.₂O₁.₄ and 4H-SiC(0001), with two interfaces", "formula": "Sr8Tb32C120H24O68Si120", "method": "Quenched from the melt with the learned potential PET-MAD, and partly relaxed in r²SCAN (our DFT code) with the channel's inner planes held. The barriers use this stack's line-up, HSE06 edges for the channel, and dielectric-dependent PBE0 edges for the vibrating glass. The channel is two mirrored halves, whose backs are capped with hydrogen and face each other across a gap.", "check_against_measurements": {"summary": "Barriers for holes were compared with 18 photoemission values from three groups, mostly of simple oxides on GaN. A change of insulator within one group's values was 0.63 eV off, against 1.03 eV for predicting no change, but among the metal oxides alone it was hardly better than predicting no change. Barriers for electrons failed the same check (1.6 eV off, no better than no change), and oxynitrides, the interface's own dipole and the other properties are unchecked.", "properties": {"barrier for holes": {"bar": "missed, with an error in a change of 0.63 eV, where 0.5 was allowed and predicting no change gives 1.03", "least_change_taken_as_resolved": "0.65 eV"}}, "failed": {"barrier for electrons": "an error in a change of 1.63 eV, against a bar of 0.50 and 1.60 for predicting no change"}}, "known_limit": "Against 12 measured cases on GaN and SiC, ten of this method's conduction edges were within about 0.8 eV, as often high as low. MgO's was about 3 eV too low, and that of an oxide of Al and Ti 1.5 eV too high. So a change in the barrier for electrons between insulators was no better than predicting none. Where our DFT code holds a lanthanide's 4f shell in the core, it uses pslibrary's PAW files with an added f projector. That projector was set by agreement with VASP, so a repeat in VASP isn't wholly independent.", "caveats": ["The learned potential treated Tb as Y. DFT has Tb with its 4f shell in the core, so the edges leave out any 4f levels.", "By our own rule, a cell is partly crystallised if its cations' strongest Bragg peak is over half a perfect crystal's. Glassy ones have 0.15 to 0.4 of it, and some lie between.", "The hybrid's gaps of these glasses can miss those of real films by about 2 eV either way. Silica's is 9.9 eV against a measured 8.9 (Afanas'ev and Stesmans, 2000), and MgO's barriers on GaN are 2.3 eV for holes and 0.1 for electrons, against a measured 1.2 and 2.8 (Supardan and colleagues, 2019)."], "quench_ps": 13.8, "partly_crystallised": false, "strongest_bragg_peak_of_the_cations": 0.465, "barriers_ev": {"electrons": 0.027, "holes": 2.008}, "r2scan_gap_at_one_k_point_ev": 1.754, "largest_force_left_ev_angstrom": 0.039, "structure_from_learned_potential": {"lattice_angstrom": [[9.228, 5.328, 0.0], [-9.228, 5.328, 0.0], [0.0, 0.0, 48.508]], "sites_fractional": [["Si", 0.0001, 0.502, 0.5664], ["Si", 0.1667, 0.832, 0.5665], ["Si", 0.9976, 0.0003, 0.5646], ["Si", 0.1662, 0.3328, 0.5576], ["Si", 0.3381, 0.668, 0.5675], ["Si", 0.336, 0.1659, 0.5639], ["Si", 0.4981, 0.4918, 0.5655], ["Si", 0.6653, 0.8324, 0.5641], ["Si", 0.5005, 0.003, 0.566], ["Si", 0.6719, 0.3331, 0.5656], ["Si", 0.8252, 0.665, 0.5654], ["Si", 0.8296, 0.1611, 0.5653], ["C", 0.1688, 0.6662, 0.5536], ["C", 0.3307, 0.9972, 0.552], ["C", 0.1667, 0.1656, 0.5515], ["C", 0.3342, 0.4995, 0.5525], ["C", 0.4992, 0.8341, 0.5523], ["C", 0.503, 0.3309, 0.5517], ["C", 0.6605, 0.6625, 0.5516], ["C", 0.8331, 0.999, 0.5513], ["C", 0.6682, 0.1666, 0.5518], ["C", 0.8351, 0.5023, 0.5523], ["C", 0.9984, 0.8322, 0.5531], ["C", 0.9979, 0.3327, 0.5529], ["Si", 0.1673, 0.6674, 0.514], ["Si", 0.3329, 0.9989, 0.5133], ["Si", 0.1666, 0.1659, 0.5121], ["Si", 0.3344, 0.5011, 0.5127], ["Si", 0.4994, 0.8337, 0.5135], ["Si", 0.5015, 0.3331, 0.513], ["Si", 0.6656, 0.6656, 0.513], ["Si", 0.8326, 0.9994, 0.5128], ["Si", 0.6664, 0.1662, 0.5132], ["Si", 0.8336, 0.5008, 0.5134], ["Si", 0.9995, 0.8326, 0.5136], ["Si", 0.9988, 0.3334, 0.5127], ["C", 0.1667, 0.5, 0.5002], ["C", 0.3333, 0.8333, 0.5002], ["C", 0.1667, 1.0, 0.5002], ["C", 0.3333, 0.3333, 0.5002], ["C", 0.5, 0.6667, 0.5002], ["C", 0.5, 0.1667, 0.5002], ["C", 0.6667, 0.5, 0.5002], ["C", 0.8333, 0.8333, 0.5002], ["C", 0.6667, 1.0, 0.5002], ["C", 0.8333, 0.3333, 0.5002], ["C", 0.0, 0.6667, 0.5002], ["C", 0.0, 0.1667, 0.5002], ["Si", 0.1667, 0.5, 0.4611], ["Si", 0.3333, 0.8333, 0.4611], ["Si", 0.1667, 1.0, 0.4611], ["Si", 0.3333, 0.3333, 0.4611], ["Si", 0.5, 0.6667, 0.4611], ["Si", 0.5, 0.1667, 0.4611], ["Si", 0.6667, 0.5, 0.4611], ["Si", 0.8333, 0.8333, 0.4611], ["Si", 0.6667, 1.0, 0.4611], ["Si", 0.8333, 0.3333, 0.4611], ["Si", 0.0, 0.6667, 0.4611], ["Si", 0.0, 0.1667, 0.4611], ["C", 0.1667, 0.6667, 0.4481], ["C", 0.3333, 0.0, 0.4481], ["C", 0.1667, 0.1667, 0.4481], ["C", 0.3333, 0.5, 0.4481], ["C", 0.5, 0.8333, 0.4481], ["C", 0.5, 0.3333, 0.4481], ["C", 0.6667, 0.6667, 0.4481], ["C", 0.8333, 0.0, 0.4481], ["C", 0.6667, 0.1667, 0.4481], ["C", 0.8333, 0.5, 0.4481], ["C", 0.0, 0.8333, 0.4481], ["C", 0.0, 0.3333, 0.4481], ["Si", 0.1667, 0.6667, 0.4092], ["Si", 0.3333, 0.0, 0.4092], ["Si", 0.1667, 0.1667, 0.4092], ["Si", 0.3333, 0.5, 0.4092], ["Si", 0.5, 0.8333, 0.4092], ["Si", 0.5, 0.3333, 0.4092], ["Si", 0.6667, 0.6667, 0.4092], ["Si", 0.8333, 0.0, 0.4092], ["Si", 0.6667, 0.1667, 0.4092], ["Si", 0.8333, 0.5, 0.4092], ["Si", 0.0, 0.8333, 0.4092], ["Si", 0.0, 0.3333, 0.4092], ["C", 1.0, 0.5, 0.3964], ["C", 0.1667, 0.8333, 0.3964], ["C", 0.0, 0.0, 0.3964], ["C", 0.1667, 0.3333, 0.3964], ["C", 0.3333, 0.6667, 0.3964], ["C", 0.3333, 0.1667, 0.3964], ["C", 0.5, 0.5, 0.3964], ["C", 0.6667, 0.8333, 0.3964], ["C", 0.5, 1.0, 0.3964], ["C", 0.6667, 0.3333, 0.3964], ["C", 0.8333, 0.6667, 0.3964], ["C", 0.8333, 0.1667, 0.3964], ["Si", 1.0, 0.5, 0.3573], ["Si", 0.1667, 0.8333, 0.3573], ["Si", 0.0, 0.0, 0.3573], ["Si", 0.1667, 0.3333, 0.3573], ["Si", 0.3333, 0.6667, 0.3573], ["Si", 0.3333, 0.1667, 0.3573], ["Si", 0.5, 0.5, 0.3573], ["Si", 0.6667, 0.8333, 0.3573], ["Si", 0.5, 1.0, 0.3573], ["Si", 0.6667, 0.3333, 0.3573], ["Si", 0.8333, 0.6667, 0.3573], ["Si", 0.8333, 0.1667, 0.3573], ["C", 0.1667, 0.6667, 0.3443], ["C", 0.3333, 0.0, 0.3443], ["C", 0.1667, 0.1667, 0.3443], ["C", 0.3333, 0.5, 0.3443], ["C", 0.5, 0.8333, 0.3443], ["C", 0.5, 0.3333, 0.3443], ["C", 0.6667, 0.6667, 0.3443], ["C", 0.8333, 0.0, 0.3443], ["C", 0.6667, 0.1667, 0.3443], ["C", 0.8333, 0.5, 0.3443], ["C", 0.0, 0.8333, 0.3443], ["C", 0.0, 0.3333, 0.3443], ["H", 0.1667, 0.6667, 0.3223], ["H", 0.3333, 0.0, 0.3223], ["H", 0.1667, 0.1667, 0.3223], ["H", 0.3333, 0.5, 0.3223], ["H", 0.5, 0.8333, 0.3223], ["H", 0.5, 0.3333, 0.3223], ["H", 0.6667, 0.6667, 0.3223], ["H", 0.8333, 0.0, 0.3223], ["H", 0.6667, 0.1667, 0.3223], ["H", 0.8333, 0.5, 0.3223], ["H", 0.0, 0.8333, 0.3223], ["H", 0.0, 0.3333, 0.3223], ["Si", 0.0028, 0.5039, 0.9989], ["Si", 0.1711, 0.8396, 0.9977], ["Si", 0.9921, 0.9961, 0.9998], ["Si", 0.1638, 0.3324, 0.9993], ["Si", 0.3308, 0.666, 0.9984], ["Si", 0.3375, 0.1754, 0.9979], ["Si", 0.5008, 0.5081, 0.9993], ["Si", 0.6668, 0.838, 0.0078], ["Si", 0.5055, 0.0136, 0.9996], ["Si", 0.6692, 0.3404, 0.998], ["Si", 0.835, 0.6718, 0.9998], ["Si", 0.8344, 0.1716, 0.9996], ["C", 0.169, 0.6716, 0.0122], ["C", 0.3355, 0.0065, 0.012], ["C", 0.1643, 0.1652, 0.0118], ["C", 0.3318, 0.5019, 0.0124], ["C", 0.4978, 0.8372, 0.0119], ["C", 0.5028, 0.3408, 0.0121], ["C", 0.6683, 0.6713, 0.0138], ["C", 0.8327, 0.0048, 0.0143], ["C", 0.6701, 0.1749, 0.013], ["C", 0.8351, 0.5045, 0.012], ["C", 0.0025, 0.8356, 0.0126], ["C", 0.0005, 0.3364, 0.0129], ["Si", 0.1667, 0.6673, 0.0512], ["Si", 0.3334, 0.0016, 0.0511], ["Si", 0.1667, 0.1662, 0.0511], ["Si", 0.3323, 0.4997, 0.0514], ["Si", 0.4984, 0.8338, 0.0523], ["Si", 0.5003, 0.3341, 0.0512], ["Si", 0.667, 0.6664, 0.0528], ["Si", 0.8341, 0.0016, 0.053], ["Si", 0.6673, 0.169, 0.0516], ["Si", 0.8338, 0.5004, 0.0512], ["Si", 0.0014, 0.8336, 0.0515], ["Si", 0.0001, 0.3343, 0.0516], ["C", 0.1667, 0.5, 0.0648], ["C", 0.3333, 0.8333, 0.0648], ["C", 0.1667, 1.0, 0.0648], ["C", 0.3333, 0.3333, 0.0648], ["C", 0.5, 0.6667, 0.0648], ["C", 0.5, 0.1667, 0.0648], ["C", 0.6667, 0.5, 0.0648], ["C", 0.8333, 0.8333, 0.0648], ["C", 0.6667, 1.0, 0.0648], ["C", 0.8333, 0.3333, 0.0648], ["C", 0.0, 0.6667, 0.0648], ["C", 0.0, 0.1667, 0.0648], ["Si", 0.1667, 0.5, 0.1038], ["Si", 0.3333, 0.8333, 0.1038], ["Si", 0.1667, 1.0, 0.1038], ["Si", 0.3333, 0.3333, 0.1038], ["Si", 0.5, 0.6667, 0.1038], ["Si", 0.5, 0.1667, 0.1038], ["Si", 0.6667, 0.5, 0.1038], ["Si", 0.8333, 0.8333, 0.1038], ["Si", 0.6667, 1.0, 0.1038], ["Si", 0.8333, 0.3333, 0.1038], ["Si", 0.0, 0.6667, 0.1038], ["Si", 0.0, 0.1667, 0.1038], ["C", 0.1667, 0.6667, 0.1168], ["C", 0.3333, 0.0, 0.1168], ["C", 0.1667, 0.1667, 0.1168], ["C", 0.3333, 0.5, 0.1168], ["C", 0.5, 0.8333, 0.1168], ["C", 0.5, 0.3333, 0.1168], ["C", 0.6667, 0.6667, 0.1168], ["C", 0.8333, 0.0, 0.1168], ["C", 0.6667, 0.1667, 0.1168], ["C", 0.8333, 0.5, 0.1168], ["C", 0.0, 0.8333, 0.1168], ["C", 0.0, 0.3333, 0.1168], ["Si", 0.1667, 0.6667, 0.1557], ["Si", 0.3333, 0.0, 0.1557], ["Si", 0.1667, 0.1667, 0.1557], ["Si", 0.3333, 0.5, 0.1557], ["Si", 0.5, 0.8333, 0.1557], ["Si", 0.5, 0.3333, 0.1557], ["Si", 0.6667, 0.6667, 0.1557], ["Si", 0.8333, 0.0, 0.1557], ["Si", 0.6667, 0.1667, 0.1557], ["Si", 0.8333, 0.5, 0.1557], ["Si", 0.0, 0.8333, 0.1557], ["Si", 0.0, 0.3333, 0.1557], ["C", 1.0, 0.5, 0.1686], ["C", 0.1667, 0.8333, 0.1686], ["C", 0.0, 0.0, 0.1686], ["C", 0.1667, 0.3333, 0.1686], ["C", 0.3333, 0.6667, 0.1686], ["C", 0.3333, 0.1667, 0.1686], ["C", 0.5, 0.5, 0.1686], ["C", 0.6667, 0.8333, 0.1686], ["C", 0.5, 1.0, 0.1686], ["C", 0.6667, 0.3333, 0.1686], ["C", 0.8333, 0.6667, 0.1686], ["C", 0.8333, 0.1667, 0.1686], ["Si", 1.0, 0.5, 0.2076], ["Si", 0.1667, 0.8333, 0.2076], ["Si", 0.0, 0.0, 0.2076], ["Si", 0.1667, 0.3333, 0.2076], ["Si", 0.3333, 0.6667, 0.2076], ["Si", 0.3333, 0.1667, 0.2076], ["Si", 0.5, 0.5, 0.2076], ["Si", 0.6667, 0.8333, 0.2076], ["Si", 0.5, 1.0, 0.2076], ["Si", 0.6667, 0.3333, 0.2076], ["Si", 0.8333, 0.6667, 0.2076], ["Si", 0.8333, 0.1667, 0.2076], ["C", 0.1667, 0.6667, 0.2206], ["C", 0.3333, 0.0, 0.2206], ["C", 0.1667, 0.1667, 0.2206], ["C", 0.3333, 0.5, 0.2206], ["C", 0.5, 0.8333, 0.2206], ["C", 0.5, 0.3333, 0.2206], ["C", 0.6667, 0.6667, 0.2206], ["C", 0.8333, 0.0, 0.2206], ["C", 0.6667, 0.1667, 0.2206], ["C", 0.8333, 0.5, 0.2206], ["C", 0.0, 0.8333, 0.2206], ["C", 0.0, 0.3333, 0.2206], ["H", 0.1667, 0.6667, 0.2427], ["H", 0.3333, 0.0, 0.2427], ["H", 0.1667, 0.1667, 0.2427], ["H", 0.3333, 0.5, 0.2427], ["H", 0.5, 0.8333, 0.2427], ["H", 0.5, 0.3333, 0.2427], ["H", 0.6667, 0.6667, 0.2427], ["H", 0.8333, 0.0, 0.2427], ["H", 0.6667, 0.1667, 0.2427], ["H", 0.8333, 0.5, 0.2427], ["H", 0.0, 0.8333, 0.2427], ["H", 0.0, 0.3333, 0.2427], ["O", 0.979, 0.8439, 0.6497], ["O", 0.4539, 0.6082, 0.8292], ["Sr", 0.7526, 0.3726, 0.8145], ["Tb", 0.6073, 0.6487, 0.6273], ["O", 0.7758, 0.6033, 0.7143], ["Tb", 0.7656, 0.8067, 0.939], ["O", 0.1578, 0.3268, 0.9659], ["Tb", 0.6815, 0.3972, 0.6897], ["O", 0.9315, 0.9611, 0.8094], ["O", 0.568, 0.9251, 0.8068], ["O", 0.222, 0.1691, 0.7511], ["Tb", 0.2279, 0.3971, 0.7537], ["O", 0.944, 0.5208, 0.6602], ["O", 0.8347, 0.1581, 0.5986], ["O", 0.8361, 0.3263, 0.7066], ["O", 0.2932, 0.3872, 0.912], ["O", 0.6753, 0.8355, 0.5973], ["O", 0.6256, 0.4937, 0.6525], ["O", 0.7026, 0.3634, 0.7662], ["Tb", 0.9529, 0.3842, 0.8673], ["O", 0.938, 0.3547, 0.9119], ["O", 0.5405, 0.2243, 0.9105], ["O", 0.9806, 0.7731, 0.7679], ["O", 0.4812, 0.4396, 0.7661], ["O", 0.8322, 0.1618, 0.9667], ["Sr", 0.4233, 0.8497, 0.632], ["O", 0.986, 0.2012, 0.7671], ["Tb", 0.9818, 0.7756, 0.8143], ["Tb", 0.18, 0.7588, 0.868], ["Tb", 0.5056, 0.195, 0.8674], ["O", 0.6829, 0.595, 0.9137], ["O", 0.3479, 0.1951, 0.9645], ["O", 0.8053, 0.6634, 0.5991], ["Sr", 0.9891, 0.9945, 0.869], ["O", 0.0125, 0.5076, 0.9655], ["O", 0.2025, 0.4026, 0.7094], ["O", 0.9195, 0.5898, 0.861], ["Tb", 0.8338, 0.9929, 0.6284], ["Tb", 0.0618, 0.4932, 0.7006], ["O", 0.645, 0.2279, 0.6556], ["O", 0.0054, 0.0175, 0.5981], ["Tb", 0.9656, 0.7774, 0.6952], ["Tb", 0.0207, 0.2074, 0.8121], ["O", 0.6075, 0.9448, 0.9188], ["Tb", 0.2387, 0.5755, 0.8127], ["Sr", 0.9695, 0.657, 0.933], ["O", 0.123, 0.9078, 0.8475], ["O", 0.7284, 0.6009, 0.8113], ["Tb", 0.1633, 0.7287, 0.756], ["Tb", 0.7188, 0.604, 0.8704], ["Tb", 0.7205, 0.5937, 0.7579], ["Tb", 0.1504, 0.47, 0.9359], ["Tb", 0.9612, 0.6559, 0.6262], ["Tb", 0.4497, 0.2114, 0.7546], ["Tb", 0.3769, 0.8538, 0.939], ["Tb", 0.1667, 0.0133, 0.6255], ["Tb", 0.4649, 0.4203, 0.8109], ["O", 0.5018, 0.4042, 0.8599], ["Tb", 0.515, 0.3879, 0.9364], ["O", 0.1597, 0.8284, 0.6012], ["Sr", 0.6188, 0.9489, 0.8699], ["O", 0.9525, 0.9752, 0.9673], ["O", 0.1979, 0.5628, 0.8595], ["O", 0.3741, 0.9603, 0.766], ["O", 0.7429, 0.8113, 0.858], ["O", 0.9837, 0.3887, 0.8176], ["O", 0.9961, 0.9703, 0.7129], ["O", 0.4888, 0.4731, 0.5988], ["O", 0.8994, 0.1723, 0.6544], ["O", 0.4872, 0.2601, 0.7126], ["O", 0.6851, 0.3353, 0.5989], ["Sr", 0.2334, 0.1962, 0.698], ["O", 0.1791, 0.7486, 0.8088], ["O", 0.6782, 0.0546, 0.7374], ["O", 0.3324, 0.6683, 0.9643], ["O", 0.3531, 0.664, 0.6004], ["O", 0.2013, 0.7072, 0.9111], ["O", 0.5171, 0.0269, 0.9663], ["O", 0.1811, 0.8438, 0.964], ["O", 0.6697, 0.342, 0.964], ["O", 0.6995, 0.7925, 0.7672], ["O", 0.0781, 0.2511, 0.8591], ["Tb", 0.5088, 0.2867, 0.6291], ["O", 0.3298, 0.1668, 0.597], ["Tb", 0.3012, 0.4305, 0.8693], ["Tb", 0.5392, 0.8724, 0.7618], ["O", 0.9932, 0.4986, 0.5999], ["O", 0.6312, 0.844, 0.6512], ["O", 0.9473, 0.8878, 0.9131], ["O", 0.4726, 0.2076, 0.815], ["Tb", 0.9866, 0.9945, 0.7564], ["Sr", 0.1373, 0.1213, 0.9378], ["Sr", 0.7083, 0.0749, 0.6885], ["O", 0.3147, 0.1503, 0.6541], ["O", 0.0545, 0.4888, 0.7472], ["O", 0.8236, 0.6793, 0.9667], ["O", 0.2393, 0.367, 0.8035], ["Tb", 0.8444, 0.3122, 0.6318], ["O", 0.3273, 0.6528, 0.7687], ["Tb", 0.3855, 0.9703, 0.8121], ["O", 0.4984, 0.0159, 0.5987], ["Tb", 0.8389, 0.2794, 0.7498], ["Tb", 0.7088, 0.1884, 0.9354], ["Tb", 0.6769, 0.7924, 0.8135], ["O", 0.1299, 0.7271, 0.7104], ["O", 0.402, 0.9521, 0.8595], ["O", 0.717, 0.2233, 0.8583], ["O", 0.516, 0.5356, 0.9666]]}, "structure_after_r2scan": {"lattice_angstrom": [[9.228, 5.328, 0.0], [-9.228, 5.328, 0.0], [0.0, 0.0, 48.508]], "sites_fractional": [["Si", 0.0006, 0.4976, 0.5655], ["Si", 0.1661, 0.8287, 0.5654], ["Si", 0.9986, 0.9982, 0.5641], ["Si", 0.1666, 0.332, 0.5577], ["Si", 0.3328, 0.6653, 0.5671], ["Si", 0.3348, 0.166, 0.5643], ["Si", 0.4987, 0.4925, 0.5662], ["Si", 0.6625, 0.8296, 0.5651], ["Si", 0.499, 0.0045, 0.5663], ["Si", 0.674, 0.3329, 0.5658], ["Si", 0.8278, 0.6643, 0.565], ["Si", 0.8296, 0.1581, 0.5652], ["C", 0.1666, 0.6634, 0.5526], ["C", 0.33, 0.9972, 0.5521], ["C", 0.1665, 0.1651, 0.5513], ["C", 0.3345, 0.4988, 0.5525], ["C", 0.4979, 0.834, 0.553], ["C", 0.5033, 0.3307, 0.5523], ["C", 0.6619, 0.6626, 0.5521], ["C", 0.8317, 0.9953, 0.5517], ["C", 0.6683, 0.1655, 0.552], ["C", 0.8357, 0.5011, 0.5522], ["C", 0.999, 0.8308, 0.5526], ["C", 0.9973, 0.3291, 0.5523], ["Si", 0.1668, 0.6668, 0.5136], ["Si", 0.3331, 0.9991, 0.5133], ["Si", 0.1667, 0.166, 0.5121], ["Si", 0.3344, 0.5007, 0.5127], ["Si", 0.4993, 0.8339, 0.5139], ["Si", 0.5016, 0.333, 0.5134], ["Si", 0.6658, 0.6656, 0.5133], ["Si", 0.8321, 0.9985, 0.513], ["Si", 0.6665, 0.1658, 0.5134], ["Si", 0.8337, 0.5006, 0.5134], ["Si", 0.9994, 0.8323, 0.5134], ["Si", 0.9988, 0.3326, 0.5125], ["C", 0.1667, 0.5, 0.5002], ["C", 0.3333, 0.8333, 0.5002], ["C", 0.1667, 1.0, 0.5002], ["C", 0.3333, 0.3333, 0.5002], ["C", 0.5, 0.6667, 0.5002], ["C", 0.5, 0.1667, 0.5002], ["C", 0.6667, 0.5, 0.5002], ["C", 0.8333, 0.8333, 0.5002], ["C", 0.6667, 1.0, 0.5002], ["C", 0.8333, 0.3333, 0.5002], ["C", 0.0, 0.6667, 0.5002], ["C", 0.0, 0.1667, 0.5002], ["Si", 0.1667, 0.5, 0.4611], ["Si", 0.3333, 0.8333, 0.4611], ["Si", 0.1667, 1.0, 0.4611], ["Si", 0.3333, 0.3333, 0.4611], ["Si", 0.5, 0.6667, 0.4611], ["Si", 0.5, 0.1667, 0.4611], ["Si", 0.6667, 0.5, 0.4611], ["Si", 0.8333, 0.8333, 0.4611], ["Si", 0.6667, 1.0, 0.4611], ["Si", 0.8333, 0.3333, 0.4611], ["Si", 0.0, 0.6667, 0.4611], ["Si", 0.0, 0.1667, 0.4611], ["C", 0.1667, 0.6667, 0.4481], ["C", 0.3333, 0.0, 0.4481], ["C", 0.1667, 0.1667, 0.4481], ["C", 0.3333, 0.5, 0.4481], ["C", 0.5, 0.8333, 0.4481], ["C", 0.5, 0.3333, 0.4481], ["C", 0.6667, 0.6667, 0.4481], ["C", 0.8333, 0.0, 0.4481], ["C", 0.6667, 0.1667, 0.4481], ["C", 0.8333, 0.5, 0.4481], ["C", 0.0, 0.8333, 0.4481], ["C", 0.0, 0.3333, 0.4481], ["Si", 0.1667, 0.6667, 0.4092], ["Si", 0.3333, 0.0, 0.4092], ["Si", 0.1667, 0.1667, 0.4092], ["Si", 0.3333, 0.5, 0.4092], ["Si", 0.5, 0.8333, 0.4092], ["Si", 0.5, 0.3333, 0.4092], ["Si", 0.6667, 0.6667, 0.4092], ["Si", 0.8333, 0.0, 0.4092], ["Si", 0.6667, 0.1667, 0.4092], ["Si", 0.8333, 0.5, 0.4092], ["Si", 0.0, 0.8333, 0.4092], ["Si", 0.0, 0.3333, 0.4092], ["C", 1.0, 0.5, 0.3964], ["C", 0.1667, 0.8333, 0.3964], ["C", 0.0, 0.0, 0.3964], ["C", 0.1667, 0.3333, 0.3964], ["C", 0.3333, 0.6667, 0.3964], ["C", 0.3333, 0.1667, 0.3964], ["C", 0.5, 0.5, 0.3964], ["C", 0.6667, 0.8333, 0.3964], ["C", 0.5, 1.0, 0.3964], ["C", 0.6667, 0.3333, 0.3964], ["C", 0.8333, 0.6667, 0.3964], ["C", 0.8333, 0.1667, 0.3964], ["Si", 1.0, 0.5, 0.3573], ["Si", 0.1667, 0.8333, 0.3573], ["Si", 0.0, 0.0, 0.3573], ["Si", 0.1667, 0.3333, 0.3573], ["Si", 0.3333, 0.6667, 0.3573], ["Si", 0.3333, 0.1667, 0.3573], ["Si", 0.5, 0.5, 0.3573], ["Si", 0.6667, 0.8333, 0.3573], ["Si", 0.5, 1.0, 0.3573], ["Si", 0.6667, 0.3333, 0.3573], ["Si", 0.8333, 0.6667, 0.3573], ["Si", 0.8333, 0.1667, 0.3573], ["C", 0.1667, 0.6667, 0.3443], ["C", 0.3333, 0.0, 0.3443], ["C", 0.1667, 0.1667, 0.3443], ["C", 0.3333, 0.5, 0.3443], ["C", 0.5, 0.8333, 0.3443], ["C", 0.5, 0.3333, 0.3443], ["C", 0.6667, 0.6667, 0.3443], ["C", 0.8333, 0.0, 0.3443], ["C", 0.6667, 0.1667, 0.3443], ["C", 0.8333, 0.5, 0.3443], ["C", 0.0, 0.8333, 0.3443], ["C", 0.0, 0.3333, 0.3443], ["H", 0.1667, 0.6667, 0.3223], ["H", 0.3333, 0.0, 0.3223], ["H", 0.1667, 0.1667, 0.3223], ["H", 0.3333, 0.5, 0.3223], ["H", 0.5, 0.8333, 0.3223], ["H", 0.5, 0.3333, 0.3223], ["H", 0.6667, 0.6667, 0.3223], ["H", 0.8333, 0.0, 0.3223], ["H", 0.6667, 0.1667, 0.3223], ["H", 0.8333, 0.5, 0.3223], ["H", 0.0, 0.8333, 0.3223], ["H", 0.0, 0.3333, 0.3223], ["Si", 0.0021, 0.5012, 0.9991], ["Si", 0.1706, 0.8367, 0.998], ["Si", 0.9896, 0.9922, 1.0], ["Si", 0.1635, 0.3305, 0.9998], ["Si", 0.3304, 0.664, 0.9989], ["Si", 0.3348, 0.1711, 0.9983], ["Si", 0.4998, 0.5048, 0.9992], ["Si", 0.6662, 0.8361, 0.0087], ["Si", 0.5053, 0.0101, 0.0003], ["Si", 0.6682, 0.3364, 0.9982], ["Si", 0.8345, 0.6689, 0.9999], ["Si", 0.8347, 0.1696, 0.0006], ["C", 0.1681, 0.6692, 0.0123], ["C", 0.3352, 0.0039, 0.0121], ["C", 0.1626, 0.1625, 0.0118], ["C", 0.332, 0.5, 0.0124], ["C", 0.4973, 0.8347, 0.0123], ["C", 0.5016, 0.3376, 0.0119], ["C", 0.6672, 0.6688, 0.0137], ["C", 0.832, 0.0026, 0.0148], ["C", 0.6695, 0.1723, 0.0133], ["C", 0.8342, 0.5015, 0.012], ["C", 0.002, 0.8332, 0.0126], ["C", 0.0007, 0.3351, 0.0133], ["Si", 0.1665, 0.6667, 0.0512], ["Si", 0.3333, 0.0012, 0.0512], ["Si", 0.1661, 0.1653, 0.0511], ["Si", 0.3322, 0.4993, 0.0514], ["Si", 0.4984, 0.8333, 0.0525], ["Si", 0.5, 0.3336, 0.0511], ["Si", 0.6668, 0.6662, 0.0528], ["Si", 0.834, 0.0012, 0.0533], ["Si", 0.6672, 0.1688, 0.0518], ["Si", 0.8338, 0.4999, 0.0512], ["Si", 0.0015, 0.8332, 0.0514], ["Si", 0.0001, 0.3341, 0.0517], ["C", 0.1667, 0.5, 0.0648], ["C", 0.3333, 0.8333, 0.0648], ["C", 0.1667, 1.0, 0.0648], ["C", 0.3333, 0.3333, 0.0648], ["C", 0.5, 0.6667, 0.0648], ["C", 0.5, 0.1667, 0.0648], ["C", 0.6667, 0.5, 0.0648], ["C", 0.8333, 0.8333, 0.0648], ["C", 0.6667, 1.0, 0.0648], ["C", 0.8333, 0.3333, 0.0648], ["C", 0.0, 0.6667, 0.0648], ["C", 0.0, 0.1667, 0.0648], ["Si", 0.1667, 0.5, 0.1038], ["Si", 0.3333, 0.8333, 0.1038], ["Si", 0.1667, 1.0, 0.1038], ["Si", 0.3333, 0.3333, 0.1038], ["Si", 0.5, 0.6667, 0.1038], ["Si", 0.5, 0.1667, 0.1038], ["Si", 0.6667, 0.5, 0.1038], ["Si", 0.8333, 0.8333, 0.1038], ["Si", 0.6667, 1.0, 0.1038], ["Si", 0.8333, 0.3333, 0.1038], ["Si", 0.0, 0.6667, 0.1038], ["Si", 0.0, 0.1667, 0.1038], ["C", 0.1667, 0.6667, 0.1168], ["C", 0.3333, 0.0, 0.1168], ["C", 0.1667, 0.1667, 0.1168], ["C", 0.3333, 0.5, 0.1168], ["C", 0.5, 0.8333, 0.1168], ["C", 0.5, 0.3333, 0.1168], ["C", 0.6667, 0.6667, 0.1168], ["C", 0.8333, 0.0, 0.1168], ["C", 0.6667, 0.1667, 0.1168], ["C", 0.8333, 0.5, 0.1168], ["C", 0.0, 0.8333, 0.1168], ["C", 0.0, 0.3333, 0.1168], ["Si", 0.1667, 0.6667, 0.1557], ["Si", 0.3333, 0.0, 0.1557], ["Si", 0.1667, 0.1667, 0.1557], ["Si", 0.3333, 0.5, 0.1557], ["Si", 0.5, 0.8333, 0.1557], ["Si", 0.5, 0.3333, 0.1557], ["Si", 0.6667, 0.6667, 0.1557], ["Si", 0.8333, 0.0, 0.1557], ["Si", 0.6667, 0.1667, 0.1557], ["Si", 0.8333, 0.5, 0.1557], ["Si", 0.0, 0.8333, 0.1557], ["Si", 0.0, 0.3333, 0.1557], ["C", 1.0, 0.5, 0.1686], ["C", 0.1667, 0.8333, 0.1686], ["C", 0.0, 0.0, 0.1686], ["C", 0.1667, 0.3333, 0.1686], ["C", 0.3333, 0.6667, 0.1686], ["C", 0.3333, 0.1667, 0.1686], ["C", 0.5, 0.5, 0.1686], ["C", 0.6667, 0.8333, 0.1686], ["C", 0.5, 1.0, 0.1686], ["C", 0.6667, 0.3333, 0.1686], ["C", 0.8333, 0.6667, 0.1686], ["C", 0.8333, 0.1667, 0.1686], ["Si", 1.0, 0.5, 0.2076], ["Si", 0.1667, 0.8333, 0.2076], ["Si", 0.0, 0.0, 0.2076], ["Si", 0.1667, 0.3333, 0.2076], ["Si", 0.3333, 0.6667, 0.2076], ["Si", 0.3333, 0.1667, 0.2076], ["Si", 0.5, 0.5, 0.2076], ["Si", 0.6667, 0.8333, 0.2076], ["Si", 0.5, 1.0, 0.2076], ["Si", 0.6667, 0.3333, 0.2076], ["Si", 0.8333, 0.6667, 0.2076], ["Si", 0.8333, 0.1667, 0.2076], ["C", 0.1667, 0.6667, 0.2206], ["C", 0.3333, 0.0, 0.2206], ["C", 0.1667, 0.1667, 0.2206], ["C", 0.3333, 0.5, 0.2206], ["C", 0.5, 0.8333, 0.2206], ["C", 0.5, 0.3333, 0.2206], ["C", 0.6667, 0.6667, 0.2206], ["C", 0.8333, 0.0, 0.2206], ["C", 0.6667, 0.1667, 0.2206], ["C", 0.8333, 0.5, 0.2206], ["C", 0.0, 0.8333, 0.2206], ["C", 0.0, 0.3333, 0.2206], ["H", 0.1667, 0.6667, 0.2427], ["H", 0.3333, 0.0, 0.2427], ["H", 0.1667, 0.1667, 0.2427], ["H", 0.3333, 0.5, 0.2427], ["H", 0.5, 0.8333, 0.2427], ["H", 0.5, 0.3333, 0.2427], ["H", 0.6667, 0.6667, 0.2427], ["H", 0.8333, 0.0, 0.2427], ["H", 0.6667, 0.1667, 0.2427], ["H", 0.8333, 0.5, 0.2427], ["H", 0.0, 0.8333, 0.2427], ["H", 0.0, 0.3333, 0.2427], ["O", 0.9753, 0.8234, 0.6493], ["O", 0.4479, 0.5693, 0.8307], ["Sr", 0.7442, 0.3325, 0.8155], ["Tb", 0.6363, 0.6358, 0.629], ["O", 0.7734, 0.5652, 0.715], ["Tb", 0.759, 0.7975, 0.9387], ["O", 0.1589, 0.3249, 0.9664], ["Tb", 0.6747, 0.3588, 0.6903], ["O", 0.9243, 0.9201, 0.8111], ["O", 0.5639, 0.8901, 0.8068], ["O", 0.2163, 0.1277, 0.7523], ["Tb", 0.2241, 0.3573, 0.7541], ["O", 0.9532, 0.5092, 0.661], ["O", 0.8345, 0.1485, 0.5987], ["O", 0.8358, 0.2941, 0.7069], ["O", 0.2945, 0.371, 0.9129], ["O", 0.6636, 0.8279, 0.5988], ["O", 0.6312, 0.4624, 0.653], ["O", 0.6981, 0.3266, 0.7674], ["Tb", 0.9498, 0.3528, 0.8682], ["O", 0.9375, 0.3383, 0.9128], ["O", 0.5166, 0.1791, 0.9125], ["O", 0.9723, 0.7293, 0.7697], ["O", 0.4735, 0.4005, 0.7666], ["O", 0.8357, 0.1591, 0.9677], ["Sr", 0.4589, 0.847, 0.6293], ["O", 0.9819, 0.1626, 0.7677], ["Tb", 0.9762, 0.7343, 0.8162], ["Tb", 0.1803, 0.726, 0.8683], ["Tb", 0.4942, 0.1537, 0.869], ["O", 0.6867, 0.574, 0.9136], ["O", 0.3412, 0.1859, 0.9648], ["O", 0.8159, 0.6632, 0.5991], ["Sr", 0.9903, 0.9591, 0.8683], ["O", 0.0114, 0.5024, 0.9656], ["O", 0.2001, 0.3616, 0.7099], ["O", 0.92, 0.5677, 0.8595], ["Tb", 0.8441, 0.9843, 0.6278], ["Tb", 0.063, 0.4575, 0.7005], ["O", 0.6495, 0.1955, 0.6553], ["O", 0.0102, 0.0112, 0.5976], ["Tb", 0.9619, 0.7352, 0.6941], ["Tb", 0.0121, 0.1678, 0.8127], ["O", 0.6201, 0.9216, 0.9217], ["Tb", 0.2338, 0.5361, 0.8132], ["Sr", 0.9651, 0.6499, 0.9338], ["O", 0.1402, 0.8876, 0.8461], ["O", 0.7175, 0.5596, 0.8125], ["Tb", 0.1576, 0.6898, 0.7567], ["Tb", 0.709, 0.5669, 0.8702], ["Tb", 0.7159, 0.5557, 0.7586], ["Tb", 0.1533, 0.4683, 0.9363], ["Tb", 0.9725, 0.6417, 0.6248], ["Tb", 0.4443, 0.1705, 0.7558], ["Tb", 0.3741, 0.8525, 0.9393], ["Tb", 0.1683, 0.9977, 0.6251], ["Tb", 0.4594, 0.3807, 0.8117], ["O", 0.4925, 0.3626, 0.861], ["Tb", 0.508, 0.3704, 0.937], ["O", 0.1589, 0.8196, 0.6], ["Sr", 0.6258, 0.9219, 0.873], ["O", 0.9441, 0.9667, 0.9676], ["O", 0.1925, 0.5274, 0.8605], ["O", 0.368, 0.9203, 0.7668], ["O", 0.7397, 0.7777, 0.8589], ["O", 0.9763, 0.3504, 0.8181], ["O", 0.9931, 0.9266, 0.7137], ["O", 0.4946, 0.4799, 0.5995], ["O", 0.9176, 0.1659, 0.6545], ["O", 0.4823, 0.2216, 0.7137], ["O", 0.6953, 0.3378, 0.5991], ["Sr", 0.2303, 0.1534, 0.6987], ["O", 0.1724, 0.7075, 0.8099], ["O", 0.6769, 0.0196, 0.7374], ["O", 0.333, 0.668, 0.9647], ["O", 0.3336, 0.6583, 0.5999], ["O", 0.1962, 0.6904, 0.912], ["O", 0.5201, 0.0194, 0.967], ["O", 0.1825, 0.8397, 0.9642], ["O", 0.6673, 0.3324, 0.964], ["O", 0.6962, 0.7557, 0.7678], ["O", 0.0668, 0.2145, 0.8608], ["Tb", 0.512, 0.256, 0.6286], ["O", 0.3254, 0.1676, 0.5975], ["Tb", 0.2939, 0.3933, 0.8697], ["Tb", 0.5342, 0.8354, 0.762], ["O", 0.9969, 0.4852, 0.599], ["O", 0.6547, 0.831, 0.6534], ["O", 0.9474, 0.8773, 0.9136], ["O", 0.4682, 0.1698, 0.8157], ["Tb", 0.9805, 0.9526, 0.7571], ["Sr", 0.1286, 0.1174, 0.9383], ["Sr", 0.7217, 0.0445, 0.6885], ["O", 0.3209, 0.118, 0.6552], ["O", 0.0544, 0.45, 0.7473], ["O", 0.8209, 0.6729, 0.9669], ["O", 0.2321, 0.3245, 0.8051], ["Tb", 0.8538, 0.3018, 0.6321], ["O", 0.3238, 0.6131, 0.7697], ["Tb", 0.3773, 0.9318, 0.8134], ["O", 0.4951, 0.0253, 0.5992], ["Tb", 0.836, 0.2446, 0.7503], ["Tb", 0.7101, 0.1768, 0.9365], ["Tb", 0.6705, 0.7552, 0.8142], ["O", 0.1274, 0.69, 0.7114], ["O", 0.4057, 0.9124, 0.8608], ["O", 0.7113, 0.1934, 0.8608], ["O", 0.515, 0.5277, 0.9661]]}, "definitions": "The barrier for holes is the channel's valence edge less the insulator's, and that for electrons is the insulator's conduction edge less the channel's. By our own rule, the glass's valence edge passes over one filled level for every 20 anions, which in oxides usually puts it 0.2 to 0.7 eV under the highest, and with nitrogen can put it further. Its conduction edge passes over up to as many empty levels that are spread over fewer than ten atoms.", "run_times": ["r²SCAN and HSE06 on the channel's crystal in our DFT code (8 atoms): 8 s on 16 vCPUs (Intel Xeon).", "melt, quench and vibrations of the glass with PET-MAD, 6 runs (96 atoms): 1,608 to 1,834 s each on 4 vCPUs (AMD EPYC).", "r²SCAN relaxation of the glass in our DFT code, 6 runs (96 atoms): 208 to 1,047 s each on 16 vCPUs (Intel Xeon).", "levels of the glass in our DFT code, once with HSE06 and twice with dielectric-dependent PBE0, 6 runs (96 atoms): 260 to 609 s each on 16 vCPUs (Intel Xeon).", "melt and quench of the insulator on the channel with PET-MAD, 10 runs (276 atoms): 628 to 2,220 s each on 16 vCPUs (AMD EPYC, Intel Xeon).", "r²SCAN relaxation of the stack in our DFT code, 10 runs (372 atoms): 329 to 568 s each on 16 vCPUs (Intel Xeon)."]}